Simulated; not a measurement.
{"formula": "EuAuSb", "space_group": "P6_3/mmc", "property": "relaxed structure and ground state", "method": {"name": "PBEsol", "program": "dft", "in_general": "The crystal is relaxed with density functional theory in a plane-wave PAW code, using PBEsol, a GGA functional, with spin. DFT starts from a learned potential's guess (PET-MAD or PET-OMat) where that lies near the starting structure, and from the starting structure too where the guess goes far. A few collinear magnetic orders are tried wherever a moment survives, and the relaxation keeps the starting symmetry unless such an order lowers it. All this is at 0 K, for perfectly ordered crystals, without zero-point energy, spin–orbit coupling, a Hubbard U or long-range dispersion forces.", "caveats": ["PBEsol puts Eu's filled 4f levels too high, which narrows the gap of a compound of divalent Eu or closes it, and its volume can be 10% too small."]}, "notes": ["PBEsol puts Eu's filled 4f levels too high, which narrows the gap of a compound of divalent Eu or closes it, and its volume can be 10% too small."], "caution": "Some of these results are doubtful; see the notes after them.", "values": {"volume_Å3_per_atom": 25.35, "density_g_per_cm3": 10.28, "formation_energy_eV_per_atom": -0.89, "band_gap_eV": 0.0, "magnetic_order": "ferromagnetic", "net_spin_moment_μB_per_formula_unit": 6.99, "largest_atomic_spin_moment_μB": 6.82}, "structure": {"cell": {"a": 4.666, "c": 8.066}, "sites": [["Eu", "2a", 0, 0, 0], ["Au", "2c", "1/3", "2/3", 0.25], ["Sb", "2d", "1/3", "2/3", 0.75]], "relaxed_in": "PBEsol", "starting_structure": "a measured one from the Crystallography Open Database", "before_relaxation": {"space_group": "P6_3/mmc", "cell": {"a": 4.669, "c": 8.486}, "sites": [["Eu", "2a", 0, 0, 0], ["Au", "2c", "1/3", "2/3", 0.25], ["Sb", "2d", "1/3", "2/3", 0.75]]}}, "measured": ["Measured at an unlisted temperature: a = 4.669 Å and c = 8.486 Å (Zeitschrift für Naturforschung B 36, 1193, 1981; COD 7209387). The relaxed volume is 5.1% smaller."], "notes_on_the_results": {"notes": ["Relaxed EuAuSb: space group P6_3/mmc, 6 atoms in the primitive cell, 25.35 Å³ per atom, 10.28 g/cm³", "Neighbours: Eu has 6 Au at 3.37 Å and 6 Sb at 3.37 Å. Au has 3 Sb at 2.69 Å and 6 Eu at 3.37 Å. Sb has 3 Au at 2.69 Å and 6 Eu at 3.37 Å.", "Formation energy: −0.890 eV per atom, from bcc Eu (space group Im-3m, antiferromagnetic in PBEsol), fcc Au (space group Fm-3m) and rhombohedral Sb (space group R-3m).", "Magnetism: ferromagnetic, with a net moment of 6.99 μB per formula unit (μ₀M = 1.071 T). The moments within atomic spheres, whose radii are about 0.4 of each atom's shortest bond and so grow with it, are Eu 6.82 μB.", "This is the lowest state found from seven collinear starts. On the structure relaxed from parallel spins, rougher runs with fewer k-points give the states these energies in meV per Eu, by the share of Eu–Eu pairs that are opposed: parallel, 0; none at 4.03 Å and 1/3 at 4.67 Å, +10.4; half at 4.03 Å and none at 4.67 Å, +11.4; none at 4.03 Å and 2/3 at 4.67 Å, +15.3; all at 4.03 Å and none at 4.67 Å, +19.1. With the full k-points, and relaxed only where that promised a gain, the best other state of short period lies 12.8 meV per Eu higher. An order that turns over less often, as with two layers up and two down, or unevenly, as with one spin in four, lies closer to parallel spins, at +9.0 meV per Eu with the full k-points, but isn't counted as the best other state. At least one more order whose period is longer than the shortest in its direction lies closer too, and isn't counted either. The list leaves out further states, from +18.5 up.", "Band gap (PBEsol): none, as the valence and conduction bands overlap, by at least 0.69 eV. The density of states at the Fermi level, averaged over about 0.1 eV, is 0.30 per eV per atom. Its spin polarisation is 88%, in favour of the majority spin. But PBEsol puts europium's filled 4f states too high, which often closes a gap, and makes what is said of the two spins unreliable. The electrons here nearly fill whole bands, so the real crystal may well be a semiconductor."], "on_the_method": {"caveats": ["The density of states at the Fermi level, averaged over about 0.1 eV, is 0.30 per eV per atom. Its spin polarisation is 88%, in favour of the majority spin. But PBEsol puts europium's filled 4f states too high, which often closes a gap, and makes what is said of the two spins unreliable."]}}, "run_times": {"this_calculation": ["PBEsol single point, 10 runs (spin-polarised): from 5 s (6 atoms, 320 k-points, light settings) to 20 s (12 atoms, 160 k-points, light settings) on 4 vCPUs (AMD EPYC), summing to 2.0 min.", "PBEsol single point, 4 runs (spin-polarised): from 23 s (12 atoms, 432 k-points) to 65 s (24 atoms, 216 k-points) on 16 vCPUs, summing to 2.9 min.", "PBEsol relaxation (6 atoms, 320 k-points, spin-polarised, 6 steps): 18 s on 4 vCPUs (AMD EPYC).", "PBEsol single point with band energies, 3 runs (6 atoms, 864 k-points, spin-polarised): from 20 s (bands at 30 k-points) to 33 s (bands at 128 k-points) on 4 vCPUs (AMD EPYC), summing to 73 s.", "PBEsol single point with band energies (6 atoms, 864 k-points, bands at 384 k-points, spin-polarised): 13 s on 16 vCPUs (AMD EPYC).", "Together these used 64 vCPU-minutes."]}}